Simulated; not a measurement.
{"formula": "BaY2PtO5", "space_group": "P4/mbm", "property": "orbital make-up of the electronic states", "method": {"name": "r²SCAN, with Löwdin's projections of the states", "program": "our DFT code", "known_error": "In our tests on 61 crystals, our DFT code and VASP agreed within 0.05 eV on a centre and 1 point on a share nine times in ten, but another choice of orbitals often changes a share by 10 to 60% of itself, and typically moves a centre by 0.1 eV, or by 0.3 for an early metal's d and 0.7 for a metal's p."}, "notes": ["Our DFT code projects the states on free atoms' orbitals, made orthogonal by Löwdin's method, and our own script averages over energy, so counts and shares are approximate.", "A shell's centre is the mean energy of the middle 80% of its filled states, over all its element's atoms, and its marks are the means around their 10% and 90% points. Its count includes its share of the bonds, so a formally empty shell has one too.", "What a shell has below the lowest energy that is counted, as in the 2s bands of N, O and F, is left out, so its count can be short.", "Energies are from the valence-band top, and states are counted down to −12 eV, or −17 for Ba 5p. A shell may have gaps between its marks, so its centre is a mean and needn't be a level. Weight in a distant band can pull a mark far out, and the centre too.", "The shares of the highest filled and the lowest empty state are means over any states that are degenerate with them. Those within 0.3 eV can differ, since a flatter band nearby can outweigh that state.", "The rest of the states lies in shells that aren't named, such as most elements' outer s, or in no orbital, as between the atoms. Most metals' empty p shells aren't projected on, so their neighbours' counts and shares take in part of that weight.", "The empty d shell of Ba is projected on for the shares, and not for the counts.", "The d shells of Ba and Y are wide enough to take in part of the neighbours' states, so their weight in the filled states can be too high.", "These states are calculated without spin–orbit coupling, which would split Ba 5p and Pt 5d.", "The remaining notes are on the crystal's structure and ground state.", "In our tests on compounds of Rh, Ir, Pd, Pt or Au with oxygen or a halogen, the gap in r²SCAN was typically 30 to 50% narrower than HSE06's, which may itself be too wide.", "With spin–orbit coupling a gap in r²SCAN is usually too narrow, so it needn't be nearer the real one than the gap without."], "values": {"filled_shells": {"Ba 5p": {"electrons_per_atom": 5.9, "centre_eV": -11.77, "lower_mark_eV": -11.9, "upper_mark_eV": -10.5}, "Y 4d": {"electrons_per_atom": 1.2, "centre_eV": -3.36, "lower_mark_eV": -5.7, "upper_mark_eV": -1.2}, "Pt 5d": {"electrons_per_atom": 8.3, "centre_eV": -2.55, "lower_mark_eV": -5.7, "upper_mark_eV": -0.2}, "O 2p": {"electrons_per_atom": 5.0, "centre_eV": -2.99, "lower_mark_eV": -5.4, "upper_mark_eV": -0.8}}, "shares_within_0.3_eV_of_the_valence_band_top_percent": {"O 2p": 50, "Pt 5d": 46, "Y 4d": 2, "Ba 5d": 1, "the rest": 2}, "shares_within_0.3_eV_of_the_conduction_band_bottom_percent": {"Pt 5d": 39, "O 2p": 25, "Y 4d": 17, "Ba 5d": 7, "the rest": 12}, "shares_of_the_highest_filled_state_percent": {"O 2p": 55, "Pt 5d": 42, "Ba 5d": 2, "Y 4d": 1, "the rest": 1}, "shares_of_the_lowest_empty_state_percent": {"Pt 5d": 43, "O 2p": 25, "Y 4d": 20, "Ba 5d": 1, "the rest": 11}}, "structure": {"cell": {"a": 6.542, "c": 5.887}, "sites": [["Ba", "2a", 0, 0, 0], ["Y", "4h", 0.1743, 0.6743, 0.5], ["Pt", "2d", 0, 0.5, 0], ["O", "2b", 0, 0, 0.5], ["O", "8k", 0.3606, 0.8606, 0.2616]], "relaxed_in": "r²SCAN", "starting_structure": "a calculated one from the Alexandria database"}, "ground_state": {"method": "r²SCAN", "program": "our DFT code", "energy_above_hull_meV_per_atom": 8, "magnetic_order": "none"}, "notes_on_the_results": {"notes": ["The highest energy at which Ba 5p holds most of the states is −11.42 eV, and the next band begins 5.10 eV above that."]}, "run_times": {"this_property": ["Our DFT code, r²SCAN single point with density of states, 2 runs (18 atoms, 80 k-points, 810-point k-mesh for the density of states): 19 to 22 s each on 16 vCPUs (AMD EPYC).", "Of these, the runs added for the analysis of the shells (methods run: r²SCAN) used 5.9 vCPU-minutes.", "Of these, the runs added for the analysis of the band edges (methods run: r²SCAN) used 5.1 vCPU-minutes.", "A calculation may also rest on runs that weren't added for it."]}}